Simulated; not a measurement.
{"formula": "La12Fe6Sb", "space_group": "Im-3", "property": "relaxed structure and formation energy", "method": {"name": "r²SCAN", "program": "dft", "known_error": "On magnetic metals in our tests, it missed measured formation enthalpies by 0.08 eV per atom and volumes by 2% on average. Its competing phases and elements may have used any of our builds. Put on one zero, their energies agreed within 0.13 meV per atom in nine of ten, but about one magnetic run in fifty ended in another state."}, "notes": ["The values with spin–orbit coupling rest on a further run, with no atom moved and the spins started along c. All the others leave it out.", "The hull is built from a list of measured and predicted phases of these elements, in the same method. Most of those were relaxed by a learned potential and then loosely by DFT, which in a few left the potential's cell as it was.", "In our tests the cohesive energies of 22 transition metals missed by 0.4 eV per atom on average, and a compound carries its elements' errors in proportion.", "The states at the Fermi level are averaged over about 0.1 eV.", "The formation energy is relative to double hcp La, ferromagnetic bcc Fe and rhombohedral Sb.", "Our list of phases has no other structure of this formula, so none was compared.", "r²SCAN puts the magnetic metals Cr, Fe and Co too low in energy beside many of their compounds, so one that has been made can seem unstable, most of all where that element is among its competing phases. In our tests, the formation energies of CoSb, Co₂P, Zr₂Co, HfCo₂, FeGe, FeSi and Cr₃Si lay about 0.1 to 0.2 eV per atom above measured ones, but those of Pt's alloys with Cr or Fe (CrPt₃, FePt, FePt₃ and Fe₃Pt) lay about as far below.", "A non-collinear magnetic order, of which none was calculated, may be lower.", "r²SCAN can give a metal moments that are too large, or that the real one lacks, and can choose the wrong order."], "caution": "Some of these results are doubtful; see the notes after them.", "structure": {"cell": {"a": 10.323}, "sites": [["La", "24g", 0, 0.1961, 0.3014], ["Fe", "12e", 0.1063, 0, 0.5], ["Sb", "2a", 0, 0, 0]], "relaxed_in": "r²SCAN", "before_relaxation": {"source": "a guess, made by putting other elements into a known structure and scaling its cell", "space_group": "Im-3", "cell": {"a": 10.214}, "sites": [["La", "24g", 0, 0.1816, 0.3111], ["Fe", "12e", 0.1247, 0, 0.5], ["Sb", "2a", 0, 0, 0]]}}, "values": {"formation_energy_eV_per_atom": 0.006, "energy_above_hull_meV_per_atom": 177, "cohesive_energy_eV_per_atom": 4.08, "band_gap_eV": 0.0, "states_at_fermi_level_per_eV_per_atom": 0.97, "unenhanced_sommerfeld_coefficient_mJ_per_K2_per_mol_of_atoms": 2.28, "density_g_per_cm3": 6.41, "volume_Å3_per_atom": 28.95, "magnetic_order": "antiferromagnetic", "kind_of_order_is_decided_in_this_method": false, "net_moment_μB_per_formula_unit": 0.0, "formation_energy_with_spin_orbit_eV_per_atom": 0.004, "band_gap_with_spin_orbit_eV": 0.0, "states_at_fermi_level_with_spin_orbit_per_eV_per_atom": 0.97, "dimensions_of_bonding": 3, "is_polar": false, "nearest_neighbours_Å": {"Fe–Fe": 2.2, "La–Fe": 2.89, "La–Sb": 3.71}, "neighbours": {"La": "4 Fe (1 at 2.89, 2 at 3.08 and 1 at 3.73 Å), 1 Sb at 3.71 Å and 8 La (4 at 3.75 and 4 at 3.87 Å)", "Fe": "1 Fe at 2.20 Å and 8 La (2 at 2.89, 4 at 3.08 and 2 at 3.73 Å)", "Sb": "12 La at 3.71 Å [icosahedron]"}, "lowest_mixture_of_other_formulas": [{"formula": "La", "share_of_atoms": 0.526}, {"formula": "Fe", "share_of_atoms": 0.316}, {"formula": "La2Sb", "space_group": "I4/mmm", "share_of_atoms": 0.158, "formation_energy_eV_per_atom": -1.083, "structure_is_from": "the Materials Project"}], "energy_above_that_mixture_meV_per_atom": 177}, "notes_on_the_results": {"notes": ["DFT reaches this structure both by itself and after a learned potential has taken the relaxation's first steps. No distortion of lower symmetry was looked for, except any that an order of spins or orbitals brings, so the crystal may be unstable against one.", "The magnetic order is undecided, since the lowest states are too close to rank with confidence.", "In its magnetic order, a distortion strains the crystal by up to 0.8% and shifts atoms by up to 0.04 Å, which is averaged out in the structure that is given."]}, "run_times": {"relaxation_and_ground_state": ["The learned potential PET-OMat, first guess at the structure, which DFT may not use (19 atoms): 8 s on 4 vCPUs (Intel Xeon).", "r²SCAN single point, 3 runs (19 atoms): from 35 s (5×5×5 k-mesh, light settings) to 52 s (3×3×3 k-mesh, spin-polarised) on 4 vCPUs (Intel Xeon), summing to 2.2 min.", "r²SCAN single point, 18 runs (spin-polarised): from 11 s (19 atoms, 5×5×5 k-mesh, light settings) to 1.9 min (19 atoms, 6×6×6 k-mesh) on 16 vCPUs, summing to 13 min.", "r²SCAN relaxation, 4 runs (spin-polarised): from 27 s (19 atoms, 3×3×3 k-mesh, 6 steps) to 6.4 min (19 atoms, 5×5×5 k-mesh, 9 steps) on 16 vCPUs (Intel Xeon), summing to 12 min.", "r²SCAN single point with band energies (38 atoms, 108 k-points, bands at 72 k-points, spin-polarised): 3.9 min on 16 vCPUs (AMD EPYC).", "r²SCAN single point with density of states (38 atoms, 3×3×3 k-mesh, 6×6×6 k-mesh for the density of states, spin-polarised): 1.7 min on 16 vCPUs (AMD EPYC).", "r²SCAN+SOC single point with density of states (38 atoms, 3×3×3 k-mesh, 6×6×6 k-mesh for the density of states): 27 min on 16 vCPUs (Intel Xeon).", "Together these used 16 vCPU-hours."]}}